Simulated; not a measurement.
{"formula": "Cs2Rb3Br5", "space_group": "C2/m", "property": "point defect", "of": {"defect": "Cs on Rb's site", "site": ["Rb", "2a", 0, 0, 0]}, "method": {"name": "r²SCAN+rVV10 supercell at one k-point, searched from several starting structures in PBEsol, corrected for its size, and set against HSE06's band edges", "program": "VASP 6.6.1, with our DFT code for the band edges and the permittivity, and pydefect 0.10.1 for the correction"}, "notes": ["Charges from +2 to −2 were calculated, in a supercell of 50 atoms whose images lie 12.7 Å apart. There, at one mean-value k-point, away from Γ, VASP relaxed 16 defect structures with PBEsol, and then, with r²SCAN+rVV10, the best at each charge that the defect held. A relaxation stops, often at its first step in the second functional, once it is predicted to gain under 4 meV more in the first or 8 meV in the second, and that gain is counted. One that runs out of steps may have up to 50 meV left. The size correction (after Kumagai and Oba) uses a static permittivity of 4.7 to 5.9 by axis. Of two sites it is on the one that is lowest at a charge of 0, by 0.06 eV in PBEsol. Its other charges were started only there, and on another site its levels may differ.", "An electron that might trap itself beside it wasn't sought. Only the nearest neighbours are listed, so longer bonds may be left out.", "The remaining notes are on the crystal's structure and ground state.", "The gap of a halide in r²SCAN+rVV10 is typically 25 to 35% too narrow, by our tests."], "caution": "Some of these results are doubtful; see the notes after them.", "values": {"stable_charges": null, "transition_levels": null, "formation_energy_with_fermi_level_at_valence_band_top_eV": null, "formation_energy_with_fermi_level_in_mid_gap_eV": null}, "structure": {"cell": {"a": 17.857, "b": 4.737, "c": 12.73, "beta": 126.7}, "sites": [["Cs", "4i", 0.17, 0, 0.7689], ["Rb", "2a", 0, 0, 0], ["Rb", "4i", 0.3864, 0, 0.6265], ["Br", "2d", 0, 0.5, 0.5], ["Br", "4i", 0.2076, 0, 0.3034], ["Br", "4i", 0.4027, 0, 0.0834]], "relaxed_in": "r²SCAN+rVV10", "starting_structure": "a calculated one from the Alexandria database"}, "ground_state": {"method": "r²SCAN+rVV10", "program": "our DFT code", "energy_above_hull_meV_per_atom": 54, "magnetic_order": "none"}, "notes_on_the_results": {"notes": ["The band edges are HSE06's, by our DFT code, 5.2 eV apart. Aligned by the mean electrostatic potential, HSE06's valence-band top lies 0.46 eV below r²SCAN+rVV10's, and its conduction-band bottom 0.27 eV above r²SCAN+rVV10's, whose gap is 4.47 eV with the supercell's settings. Unless it is said below, a deep level stays put while those edges move, so its depth changes by that edge's shift.", "The defect's levels aren't settled, since at a charge of +2 the whole cell rearranged. Started from the same rearrangement, the perfect supercell gains nothing that matters in PBEsol, so the rearrangement is the defect's own, and reaches too far for this cell.", "The study goes on without counting those runs of the defect, so none of the numbers below is settled. That leaves no calculated state at a charge of +2, though one there may be stable. It may lie far lower, so any formation energy below may be far too high, and any charge beyond those that were calculated is a guess. As the Fermi level rises through the gap, the defect's charge goes from +1 to 0. (+1/0) lies 0.97 eV above the valence-band top and 4.23 eV below the conduction-band bottom: its hole traps itself on a pair of Br that were 4.46 Å apart. That comes from the closed shell's own orbital, counted from the band edge, which avoids the self-interaction that spreads such a carrier. This level moves with that edge, so HSE06's shift is no part of its depth. This study doesn't try the perfect crystal, which may trap a hole as deeply by itself.", "At a charge of 0, it has 6 Br at 3.48 to 3.55 Å, where Rb had 6 Br at 3.40 to 3.46 Å. At a charge of +1 the defect has the trapped hole. It is shared by two Br, which close from 4.46 to 3.00 Å and hold 49% of its orbital each.", "Formation energy, not settled: 0.10 eV with the Fermi level in mid-gap (−0.87 eV at the valence-band top and 0.10 eV at the conduction-band bottom), under the conditions of growth that favour the defect most, with chemical potentials, counted from the elements at 0 K, of −3.04 eV for Cs and −2.89 eV for Rb, in equilibrium with solid CsBr from the Materials Project and solid RbBr from the Materials Project. Where the energy is below zero, the defect would form until it had moved the Fermi level. These energies put the crystal 54 meV per atom above its competing phases of other formulas, so it is taken as level with them, which narrows the chemical potentials' range or fixes them.", "At a charge of +1 the defect can capture an electron from the conduction-band bottom, which frees 4.23 eV. Its luminescence isn't settled, since its levels aren't, so these numbers are only for information. The atoms then move, by 14.7 amu^½ Å in mass-weighted distance, and give 1.69 eV to phonons, so the emission peaks at 2.54 eV. Of that relaxation, 0.31 eV is the correction for the cell's size, mostly for the ions' polarisation beyond it. The motion and its forces are only those within the cell. By the forces that set off that motion, the phonons' mean energy is 14 meV, and so the Huang–Rhys factor is 124. That makes the band 0.36 eV wide at half its height in the cold, and 0.70 eV at 300 K. The two states' parabolas cross 0.96 eV up, which is the classical barrier to capture without light. Any error in HSE06's gap passes into these energies.", "At a charge of +2 at least one starting structure didn't settle, or rearranged the whole cell, and is left out.", "These further numbers aren't settled. A state at a charge of +2 isn't counted, since the whole cell rearranged. If it is counted, then by r²SCAN+rVV10's own states, at +2 and 0, without the trapped one, (+2/0) lies 0.20 eV above the valence-band top."], "on_the_method": {"known_error": "This sort of defect wasn't checked systematically, but donors' levels deeper than 0.1 eV were 0.4 eV from measured ones on average, and anion vacancies' 0.6 eV; formation energies were 0.5 eV off for Schottky and Frenkel pairs, nearly all in halides, and a like calculation of neutral oxygen vacancies was 0.8 eV off."}}, "run_times": {"this_property": ["Our DFT code, r²SCAN single point, 2 runs (10 atoms): 9 s (24 k-points) and 19 s (108 k-points) on 4 vCPUs (Intel Xeon).", "Our DFT code, r²SCAN single point with band energies (10 atoms, 24 k-points, bands at 74 k-points): 11 s on 16 vCPUs (Intel Xeon).", "Our DFT code, r²SCAN single point with band energies, 2 runs (10 atoms): 12 s (24 k-points, bands at 5 k-points) and 12 s (54 k-points, bands at 4 k-points) on 4 vCPUs (Intel Xeon).", "Our DFT code, HSE06 single point (10 atoms, 24 k-points): 62 s on 16 vCPUs (Intel Xeon).", "Our DFT code, r²SCAN DFPT Γ-point phonons, permittivity and Born charges with their ground state (10 atoms, 24 k-points, further k-points of its own for the field's response): 27 s on 16 vCPUs (Intel Xeon).", "pydefect, finite-size charge corrections, 17 runs: 2 to 4 s each on 4 vCPUs, summing to 39 s.", "Its runs, timed or not, include those on the perfect crystal, and any on an element, but not those behind its hull of competing phases."]}}